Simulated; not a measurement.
{"formula": "PbCd2UO6", "space_group": "R-3", "property": "electric field gradients and quadrupole couplings", "method": {"name": "r²SCAN", "program": "dft", "known_error": "In our tests on 74 crystals, 83 quadrupole couplings of various elements lay typically 10% from the measured ones, and within 25% four times in five, though small ones can be far off."}, "notes": ["The gradients are for atoms at rest. Vzz is the tensor's principal value of largest size. A coupling is the size of eQVzz/h, for the isotope's tabulated quadrupole moment Q (Stone, IAEA, INDC(NDS)-0833, 2021). The gradients are calculated with harder PAW data than usual, which can change the gradients at elements other than U by about a tenth.", "Spin–orbit coupling is left out, which can move the gradients at and beside Pb and U. In our tests it moved some heavy elements' by next to nothing, and Bi's in Bi₂Se₃ by over half.", "The remaining notes are on the crystal's structure and ground state.", "Where empty 5f levels set the gap, that in r²SCAN can be far narrower than a hybrid functional's, and we haven't tested it against measurement.", "With spin–orbit coupling a gap in r²SCAN is usually too narrow, so it needn't be nearer the real one than the gap without."], "structure": {"cell": {"a": 5.935, "c": 15.229}, "sites": [["Pb", "3a", 0, 0, 0], ["Cd", "6c", 0, 0, 0.2857], ["U", "3b", 0, 0, 0.5], ["O", "18f", 0.0061, 0.2826, 0.4161]], "relaxed_in": "r²SCAN", "starting_structure": "a calculated one from the Alexandria database"}, "values": {"sites": {"Pb": {"Vzz_1e21_V_per_m2": 9.68, "asymmetry": 0.0}, "Cd": {"Vzz_1e21_V_per_m2": 12.1, "asymmetry": 0.0}, "U": {"Vzz_1e21_V_per_m2": -25.1, "asymmetry": 0.0, "Vzz_axis": "along c"}, "O": {"Vzz_1e21_V_per_m2": 2.56, "asymmetry": 0.75, "isotope": "17O", "quadrupole_coupling_size_MHz": 1.58, "highest_NQR_line_MHz": 0.437}}}, "ground_state": {"method": "r²SCAN", "program": "dft", "energy_above_hull_meV_per_atom": 53, "magnetic_order": "none"}, "run_times": {"this_property": ["r²SCAN single point with electric field gradients (10 atoms, 320 k-points, 800 eV cutoff): 65 s on 4 vCPUs (Intel Xeon)."]}}